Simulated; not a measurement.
{"what": "Modifying a surface, as before an etch: OH replaced by F, on a rearranged form of hydroxylated β-Ga₂O₃(010), with terminal OH and bridging OH", "coverage": "10 exchanges in the cell, which is 7.3 per nm², or 5 for each (1×1) cell of the unreconstructed face", "series": "The coverage changes, through 1, 3, 7 and 10 in the cell.", "method": "Plane-wave PAW DFT in our DFT code, with a smooth cutoff centred on 570 eV, a Γ-centred 2×2 mesh, a dipole correction, and Gaussian smearing of 0.02 eV, extrapolated to zero. Slabs and gases were relaxed in r²SCAN+rVV10. RPBE, rev-vdW-DF2 and HSE06 are single points on the r²SCAN+rVV10 structures and lattice, and of those only rev-vdW-DF2 has dispersion. The cell keeps the untreated lattice, so a modified layer can be strained. Energies have no zero-point, thermal or spin–orbit terms, and none is a barrier. Each slab's energy had a search for lower electronic states, spin-polarised ones included (a lighter one in HSE06). Each gas is the lowest of a few shapes, in each functional's own lowest spin, which needn't be the measured ground state.", "starting_surface": "Ga₄₈H₃₂O₈₈, over 137.4 Å². The slab was cut from the bulk crystal, with 6 planes, of which the lowest 2 are held. Water was split on it, at places that were sought with the learned potential PET-MAD and ranked in r²SCAN+rVV10. Its back has the same ending, which is held too. All that, and any count in its name, describes the surface as it was first made. A further search with nothing added, on learned potentials and then in DFT, found a rearranged form, which is the start here. Its energy against the first, in eV a cell, is -0.88 in r²SCAN+rVV10, +0.19 in RPBE and -0.45 in rev-vdW-DF2. Back bonds broken: 10 Ga–O. New ones: 11 Ga–O. It has 6 fewer OH and 3 more H₂O. Atoms other than H, N, O, S and halogens that lie over 1.2 Å from the first places that they best match: 7 Ga (up to 1.9 Å). A real surface needn't have this form.", "search": "Basin hopping with short anneals, on the learned potentials PET-MAD-XS and PET-MAD-S (1.6), which have no spin, tried 11,789 structures, with the added atoms on the surface, in its bonds and beneath it. The lowest from a search that began on the surface as it was first made was a start and a candidate too. The lowest structures with other added elements were also tried here, first on a learned potential. The surface's own atoms could move, but none was added or lost beyond the exchange, which fixes only the net composition. A structure didn't count if a molecule had come off (but for a hydride that hydrogen bonds hold), if two like added atoms had bonded, if one lay among the held atoms, or if it stood over 6 Å above the starting top. DFT calculated 18 of them and relaxed 16, with PET-MAD-S choosing the optimiser's steps. The lowest in this cell needn't be the real surface's form, nor one that it can reach.", "known_errors": "This surface's values haven't been checked against measurements. On elemental metals, r²SCAN+rVV10 overbound 14 measured adatoms by a mean 12% of their bonds (0.41 eV), and RPBE erred by 5%. Against nine measured enthalpies of reactions among main-group gases, the bare electronic energies were off by a mean 2% (0.16 eV) in r²SCAN+rVV10, 8% in RPBE, 5% in rev-vdW-DF2 and 2% in HSE06. Against four of tungsten's fluorides, which also lack spin–orbit coupling, r²SCAN+rVV10 overbound by a mean 7% (0.9 eV). Removal energies haven't been checked against measurements, and aren't etch rates. They can jump by several eV between coverages, with how well the hole heals. Of about 1,600 whose remaining atoms another calculation also reached, a fifth were over 10% lower with the rest in its lowest known form. RPBE's removal energies can be far below the others'. In one test each on Si, TiN and HfO₂, relaxing the slabs in RPBE at its own volume raised them by 1, 5 and 19% (up to 0.65 eV), which closed under a fifth of that difference. A second search, twice as hard and from another seed, ended over 0.05 eV a cell above or below the first in 3 of 78 plain overlayers, and in 33 of 76 rebuilt layers. Those 33 differed by a median 3% of the mean reaction energy (0.04 eV), and four by over 10%. On the same structures and one k-point, VASP differed from our DFT code by a mean 0.7% in both 173 reaction energies (0.01 eV) and 100 removal energies (0.03 eV).", "lowest_structure_in_r²SCAN+rVV10": "The added atoms lie on the surface, and break none of its back bonds. The starting surface had 1 H₂O more.", "reaction_energies_eV (negative is downhill)": [{"reaction": "OH(surface) + HF(g) → F(surface) + H₂O(g)", "mean_from_the_starting_surface": {"r²SCAN+rVV10": -0.23, "RPBE": -0.33, "rev-vdW-DF2": -0.19, "HSE06": -0.27}, "methods_on_its_sign": "they agree", "mean_from_7_to_10_in_the_cell": {"r²SCAN+rVV10": -0.13, "RPBE": -0.21, "rev-vdW-DF2": -0.09, "HSE06": -0.15}}, {"reaction": "OH(surface) + 1/2 F₂(g) → F(surface) + 1/2 O₂(g) + 1/2 H₂(g)", "mean_from_the_starting_surface": {"r²SCAN+rVV10": -0.56, "RPBE": -0.67, "rev-vdW-DF2": -0.47, "HSE06": -0.56}, "methods_on_its_sign": "they agree"}], "taking_off_an_atom": {"about": "The energy to take one atom of the surface into the gas, alone or with ligands from within 5 Å. PET-MAD-S ranked up to 12 unlike atoms that have enough within that reach, mostly with only their own and the nearest others, and DFT relaxed what the easiest of those left behind. That had no further search, so each value is an upper bound on its reaction's energy in this cell. A lone atom was taken from a modified site. Bonds and moves are net changes, since a like atom can drop into the hole. Only these products were tried.", "from_this_surface": [{"leaves_as": "GaF₃(g)", "its_unpaired_electrons_in_r²SCAN+rVV10": 0, "energy_eV": {"r²SCAN+rVV10": 5.14, "RPBE": 2.86, "rev-vdW-DF2": 4.29, "HSE06": 4.28}, "methods_on_the_sign": "they agree", "bonds_cut": {"Ga–O": 3, "Ga–F": 2}, "net_bonds_gained_by_the_rest": {"Ga–O": 1}, "its_ligands": "It had 1 of its 3 ligands, and took 2 from other atoms.", "atoms_tried": 12, "largest_move_of_the_rest_Å": 3.6}]}, "the_modified_layer": {"about": "All in r²SCAN+rVV10, as means over each group. For the surface's own atoms, two numbers are the values before and after the modification. Bonds are judged by distance. A back bond joins two of the starting surface's atoms, other than H and terminal groups, and counts as broken once it's 25% longer or another atom has gone into it. ICOHP (more negative for a stronger covalent bond, and not a bond energy) and the bond order ICOBI come from our DFT code's own, still provisional projection, and compare only between bonds of the same elements. Bader's charges are left out where their basins are in doubt. Löwdin's depend on the projection, and show only trends.", "added_atoms": [{"atoms": "5 F, bonded to 1 Ga", "height_over_those_Å": 1.45, "Bader_charge_e": -0.74, "Löwdin_charge_e": -0.48, "F–Ga": {"length_Å": 1.791, "range_Å": [1.74, 1.82], "ICOHP_eV": -6.52, "ICOBI": 0.59}}, {"atoms": "4 F, bonded to 2 Ga", "height_over_those_Å": 1.07, "Bader_charge_e": -0.76, "Löwdin_charge_e": -0.44, "F–Ga": {"length_Å": 1.918, "range_Å": [1.9, 1.96], "ICOHP_eV": -4.53, "ICOBI": 0.38}}, {"atoms": "1 F, bonded to 3 Ga", "height_over_those_Å": 0.35, "Bader_charge_e": -0.79, "Löwdin_charge_e": -0.42, "F–Ga": {"length_Å": 2.041, "ICOHP_eV": -3.21, "ICOBI": 0.26}}], "lowest_and_highest_added_atom_over_the_starting_top_Å": [-2.33, -0.56], "mean_distance_to_the_nearest_like_added_atom_Å": {"F": 2.94}, "the_surface's_atoms": [{"atoms": "6 Ga, bonded to 1 F of the added atoms", "rise_Å": 0.01, "Bader_charge_e": [1.97, 2.01], "change_of_Löwdin_charge_e": 0.07, "back_bonds_an_atom": {"before": 4.0, "kept": 3.7, "lost_in_the_exchange": 0.3}, "kept_back_bonds": {"to": "O", "length_Å": [1.891, 1.884], "ICOHP_eV": [-5.54, -5.56], "ICOBI": [0.557, 0.555]}}, {"atoms": "5 Ga, bonded to 2 F of the added atoms", "rise_Å": -0.01, "Bader_charge_e": [2.02, 2.08], "change_of_Löwdin_charge_e": 0.1, "back_bonds_an_atom": {"before": 5.6, "kept": 3.8, "lost_in_the_exchange": 1.8}, "kept_back_bonds": {"to": "O", "length_Å": [1.978, 1.951], "ICOHP_eV": [-4.38, -4.61], "ICOBI": [0.427, 0.45]}}], "broken_back_bonds_in_the_cell": 0}, "levels_eV": {"about": "The edges are the highest filled and lowest empty levels on the mesh, from the vacuum over the top face. The whole slab's are often states of its untreated back, so the upper half's take only levels with a third or more of their weight above about the starting slab's middle, and can jump by 1 eV or more as a level crosses that share. They are a thin slab's, which may be surface states, and aren't the bulk's ionisation energy or electron affinity.", "edges": {"r²SCAN+rVV10": {"before": {"whole_slab": [-6.31, -2.84], "upper_half": [-6.39, -2.84]}, "after": {"whole_slab": [-8.23, -4.72], "upper_half": [-8.32, -4.72]}}, "HSE06": {"before": {"whole_slab": [-7.13, -2.46], "upper_half": [-7.17, -2.46]}, "after": {"whole_slab": [-9.12, -4.39], "upper_half": [-9.2, -4.39]}}}, "rise_of_the_vacuum_level_over_the_held_atoms'_potential": {"r²SCAN+rVV10": 1.94, "RPBE": 1.89, "rev-vdW-DF2": 1.88, "HSE06": 2.01}}, "other_structures": {"others_that_r²SCAN+rVV10_relaxed_to_within_0.01_to_0.2_eV_a_cell": 9, "some_with_other_sites_or_bonds (which needn't be the next lowest)": [{"r²SCAN+rVV10_energy_above_this_one_eV_a_cell": 0.05, "added_atoms": "5 F bonded to 2 Ga; 4 F bonded to 1 Ga; 1 F bonded to 3 Ga. Broken bonds of the surface's own: 0."}, {"r²SCAN+rVV10_energy_above_this_one_eV_a_cell": 0.25, "added_atoms": "5 F bonded to 2 Ga; 4 F bonded to 1 Ga; 1 F bonded to 3 Ga. Broken bonds of the surface's own: 1. New ones: 1."}]}, "structure": {"about": "Relaxed in r²SCAN+rVV10, in Cartesian Å, and without its 84 deepest atoms.", "cell": [[11.595, 0.0, 0.0], [-2.913, 11.854, 0.0], [0.0, 0.0, 31.0]], "added": ["F -0.59 8.09 13.21", "F 4.26 7.95 13.05", "F 4.31 11.76 12.92", "F 10.15 0.07 12.92", "F 3.97 4.08 12.91", "F 1.38 11.82 12.89", "F 9.94 4.23 12.80", "F 5.99 5.80 11.69", "F 8.60 9.95 11.49", "F 0.11 9.85 11.44"], "others": ["H -1.49 10.76 13.34", "O -1.47 11.63 12.92", "H 3.47 6.81 12.55", "H -0.35 5.46 12.39", "H 3.29 5.26 12.25", "H 8.99 5.46 12.17", "H 7.49 6.05 12.00", "O 2.93 6.16 11.98", "O 8.47 6.23 11.84", "Ga 0.00 0.05 11.69", "Ga 5.78 0.00 11.69", "Ga 8.68 0.01 11.67", "Ga 2.85 0.01 11.66", "O 0.05 5.92 11.64", "Ga 4.44 9.00 11.61", "Ga 4.22 2.90 11.59", "Ga 10.02 2.89 11.57", "O 8.54 1.88 11.55", "O -0.01 1.95 11.54", "Ga -0.16 7.82 11.54", "O 5.75 1.90 11.53", "O 5.92 10.00 11.53", "O 2.75 1.86 11.51", "O 2.86 9.96 11.50", "O 1.31 7.90 10.27", "O 1.44 0.01 10.27", "O 7.24 11.81 10.27", "O 1.37 11.75 10.26", "O 7.23 0.07 10.25", "Ga 2.86 6.83 10.22", "Ga 7.16 2.09 10.21", "Ga 1.37 2.10 10.20", "Ga 7.24 9.81 10.14", "O 4.34 7.89 10.12", "Ga 8.64 7.03 10.11", "O 4.30 4.03 10.11", "O -1.33 7.85 10.10", "Ga 5.89 4.95 10.10", "Ga 1.63 9.81 10.08", "Ga 0.07 4.92 10.06", "O 10.11 3.97 10.06", "O 1.61 3.98 10.03", "O 7.39 3.95 10.02", "O 7.09 7.94 10.01", "Ga 4.34 1.03 8.75", "Ga -1.47 10.80 8.75", "Ga 10.15 1.04 8.74", "Ga 4.35 10.87 8.71", "O 5.93 1.92 8.69", "O 0.15 1.92 8.69", "O 8.54 9.91 8.69", "O 0.12 9.76 8.67", "O 2.79 2.06 8.65", "O 8.58 2.05 8.65", "O 5.87 9.82 8.64", "Ga 5.68 7.82 8.63", "Ga 2.98 4.04 8.63", "O 2.85 5.97 8.63", "Ga 8.77 4.06 8.63", "O 2.79 9.91 8.61", "O 8.69 5.98 8.61", "O 5.79 5.93 8.58", "O 0.03 5.93 8.55", "Ga -0.17 7.81 8.53"]}, "run_times": ["r²SCAN+rVV10 relaxation of the starting surface in our DFT code, with other functionals' single points, 2 runs (168 atoms): 1,103 to 1,606 s each on 16 vCPUs (AMD EPYC, Intel Xeon Platinum 8488C).", "r²SCAN+rVV10 relaxations of a gas in our DFT code, with other functionals' single points, 6 runs (2 to 4 atoms): 29 to 1,851 s each on 8 vCPUs (AMD EPYC, Intel Xeon).", "r²SCAN+rVV10 relaxations with the treatment undone, in our DFT code (168 atoms): 658 s on 16 vCPUs (Intel Xeon 6975P-C).", "HSE06 single points in our DFT code, from r²SCAN+rVV10's states, 2 runs (158 to 168 atoms): 64 to 97 s each on one H100.", "basin hopping on the learned potentials PET-MAD-XS and PET-MAD-S (1.6), 3 runs (158 atoms): 4,967 to 8,643 s each on 16 vCPUs (AMD EPYC, Intel Xeon).", "r²SCAN+rVV10 relaxations of a coverage's candidates in our DFT code, with other functionals' single points (158 atoms): 5,976 s on 16 vCPUs (AMD EPYC 9755).", "relaxations with a learned potential, and not DFT (158 atoms): 2 s on one shared H100.", "r²SCAN+rVV10 relaxations of the surfaces that products leave behind, in our DFT code, with other functionals' single points (154 atoms): 1,710 s on 16 vCPUs (AMD EPYC 9755)."]}